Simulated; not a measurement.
{"formula": "K2TbDyTe4", "space_group": "P2/m", "property": "band gap", "method": {"name": "HSE06, without phonons or spin–orbit coupling, but for the values that name the coupling", "program": "our DFT code", "known_error": "In our tests on six semiconductors with 4f electrons in the core, HSE06's gap was narrower than the measured one, mostly an edge of absorption, by 0.35 eV on average and by up to 0.6."}, "notes": ["Real 4f levels can lie within the gap, and absorb light below it.", "Coordinates of k are in the reciprocal axes of the conventional cell.", "The remaining notes are on the crystal's structure and ground state.", "Tb and Dy are calculated as trivalent, with their 4f electrons held in the core, so those moments and levels are left out. Their PAW files are pslibrary's, regenerated with an added f projector that was set by agreement with VASP.", "The ground state's values with spin–orbit coupling are our DFT code's without it, plus the changes that VASP finds in r²SCAN, since our DFT code can't add it with our PAW files that hold 4f electrons in the core."], "caution": "The crystal's structure or ground state is in some doubt; see the notes after the results.", "structure": {"cell": {"a": 7.725, "b": 4.46, "c": 8.5, "beta": 107.64}, "sites": [["K", "1a", 0, 0, 0], ["K", "1e", 0.5, 0.5, 0], ["Tb", "1f", 0, 0.5, 0.5], ["Dy", "1g", 0.5, 0, 0.5], ["Te", "2m", 0.2383, 0, 0.7121], ["Te", "2n", 0.2638, 0.5, 0.2884]], "relaxed_in": "r²SCAN+rVV10", "starting_structure": "a calculated one from the Alexandria database"}, "values": {"band_gap_eV": 1.9, "gap_type": "direct", "valence_top_at": "Γ", "conduction_bottom_at": "Γ", "least_direct_gap_eV": 1.9, "band_gap_with_spin_orbit_eV": 1.6, "least_direct_gap_with_spin_orbit_eV": 1.6}, "ground_state": {"method": "r²SCAN+rVV10", "program": "our DFT code", "energy_above_hull_meV_per_atom": 0, "band_gap_eV": 1.54, "band_gap_with_spin_orbit_eV": 1.23, "magnetic_order_without_4f_moments": "none"}, "notes_on_the_results": {"notes": ["The conduction bands are as low at the zone-boundary point k = (0.5, 0.5, −0.5), to within 0.01 eV.", "The gap with spin–orbit coupling is HSE06's, less the 0.30 eV that the coupling takes from the gap in VASP's r²SCAN on this structure. That is only an estimate, and may be too wide, since VASP's band edges weren't searched for. The least direct gap with it is estimated in the same way. The coupling can't be added in our DFT code, since our PAW files with 4f electrons in the core are only scalar-relativistic.", "The remaining notes are on the crystal's structure and ground state.", "The ground state's band edges weren't searched for again with spin–orbit coupling, so its gap with that may be too wide."]}, "run_times": {"this_property": ["Our DFT code, HSE06 single point with band energies (8 atoms, 45 k-points, bands at 4 k-points): 1.9 min on 16 vCPUs (AMD EPYC)."]}}